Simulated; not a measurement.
{"formula": "K3Au3Sb2", "space_group": "R-3m", "property": "refractive index and optical absorption", "method": {"name": "r²SCAN+rVV10 by independent particles, moved to HSE06's gap, without excitons, local fields, phonons or spin–orbit coupling", "program": "dft", "known_error": "In our tests on 54 crystals with direct gaps over 1.2 eV, it missed the refractive index measured below the gap by 3% on average, while Abbe numbers were about a quarter too high, and absorption near the edge was often only half the measured."}, "notes": ["If p, d or f levels of Au and Sb form a band edge, spin–orbit coupling mixes them, which can shrink the spread between polarisations.", "The onsets share the error of HSE06's gap. In our tests on 150 semiconductors to which it gave 1 to 4 eV, HSE06 missed the measured gap by 0.3 eV on average, and was up to about 1 eV too narrow in ionic ones.", "Coordinates of k are in the reciprocal axes of the conventional cell.", "The remaining notes are on the crystal's structure and ground state.", "Without spin–orbit coupling, a narrow gap in r²SCAN+rVV10 of a compound of Sb, Te, Hg or Tl can be too wide as well as too narrow.", "With spin–orbit coupling a gap in r²SCAN+rVV10 is usually too narrow, so it needn't be nearer the real one than the gap without."], "caution": "Some of these results are doubtful; see the notes after them.", "values": {"refractive_index_at_long_wavelengths": 3.23, "electronic_permittivity": 10.4, "refractive_index_at_589_nm": 4.48, "refractive_index_at_589_nm_by_polarisation": {"across c": 4.35, "along c": 4.84}, "birefringence_at_long_wavelengths": 0.027, "birefringence_at_589_nm": 0.497, "abbe_number": null, "onset_of_direct_absorption_at_1_per_μm_eV": 1.43, "onset_above_band_gap_eV": 0.03, "onset_of_direct_absorption_at_10_per_μm_eV": 2.0, "direct_absorption_at_589_nm_per_μm": 18, "efficiency_of_an_ideal_solar_cell_0.5_μm_thick_by_direct_absorption_percent": 31.8}, "structure": {"cell": {"a": 6.154, "c": 21.542}, "sites": [["K", "3a", 0, 0, 0], ["K", "6c", 0, 0, 0.4204], ["Au", "9d", 0.5, 0, 0.5], ["Sb", "6c", 0, 0, 0.2599]], "relaxed_in": "r²SCAN+rVV10", "starting_structure": "a measured one from the Crystallography Open Database"}, "ground_state": {"method": "r²SCAN+rVV10", "program": "dft", "energy_above_hull_meV_per_atom": 0, "magnetic_order": "none"}, "notes_on_the_results": {"notes": ["Every transition is moved up by 0.30 eV, which makes the least direct gap 1.42 eV, as in HSE06. The band gap in HSE06 is 1.39 eV, and without phonons nothing is absorbed between the two.", "The transition across r²SCAN+rVV10's least direct gap, at the zone-boundary point k = (0, 0, 1.5), is allowed: its Kane energy 2|p|²/m is 4.79 eV, as a mean over polarisations (7.2 across c and 0.00 along c). That is summed over the 2 transitions within about 0.03 eV of the lowest.", "Some polarisation reaches 1 per μm at 1.42 eV, and at 2.14 eV all of them do, a spread of 0.72 eV. By axis, it is first reached at 1.42 eV across c and 2.14 eV along c.", "Up to 8 eV, the mean ε₂, smoothed, has a peak of 21 at 2.6 eV.", "Light of 589 nm lies above the direct gap, so the index there is the real part of a complex one, which we haven't tested and which can change fast with the wavelength. The mean index rises by 0.1144 from 656 to 486 nm, for an Abbe number of 30.4, which doesn't count, since the crystal absorbs at or near those wavelengths.", "Sunlight (AM1.5G) offers 33.2 mA/cm² above the band gap of 1.39 eV, of which a film 500 nm thick on a mirror, with no reflection at its front, absorbs 31.5. With only the radiative loss of a perfect absorber with that gap, a film's efficiency would be 31.8%.", "Spin–orbit coupling, which is left out, narrows the least direct gap by 0.32 eV, and may move the onsets by as much. A solar cell's efficiency could be far from this one."]}, "run_times": {"this_property": ["HSE06 single point with band energies (8 atoms, 108 k-points, bands at 2 k-points): 38 s on 16 vCPUs (AMD EPYC).", "r²SCAN+rVV10 single point with independent-particle optics, 2 runs (8 atoms, 108 k-points): 21 s (1 k-point for the optics, 14 empty bands) and 5.7 min (42 empty bands) on 4 vCPUs (AMD EPYC).", "Together these used 34 vCPU-minutes."]}}